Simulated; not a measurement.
{"material": "amorphous SiO₂/largely crystalline HfO₂ with an oxide layer of 75% Ta and 25% In", "family": "dipole layers between amorphous silica and largely crystalline hafnia", "design": {"dopant": "In", "codopant": "Ta", "share": 75}, "added_cations_1e14_per_cm2": {"In": 1.81, "Ta": 5.44}, "method": "Learned potentials made this structure. NEP89 quenched the two films, and PET-MAD relaxed them, and then, with every mass set to 25 u, melted the middle of the stack at 5000 K, held it at 3200 K for 4.5 ps, cooled it to 1400 K in 9 ps and then to 100 K, and relaxed it. r²SCAN at 500 eV (PAW, Γ point, dipole correction) then relaxed it for up to 12 steps, towards 0.12 eV/Å. Atoms tagged 0 stayed where the potentials put them, and those tagged 2 moved as one body. The undoped stacks' and crystalline oxides' values were calculated beforehand in the DFT code, with the same PAW files. A threshold shift is the vacuum step of a blank, which is the same stack with a layer of HfO₂, less this stack's.", "check_against_measurements": "This method missed its check: for six elements, differences between mean shifts were 0.32 V off, where 0.25 was allowed and predicting no change gives 0.44. That supports a large change's direction, and not its size. The other quantities are unchecked. No measured shift was compared for In.", "limits": "There is no silicon channel, gate metal or fixed charge, and the layer was put at the interface by hand. The potentials have no explicit long-range electrostatics. PET-MAD's energies favour large dipoles more than r²SCAN's do, so it probably exaggerates differences between layers. The slab's free faces can set its gap. The melt's height is fixed by an assumed volume for each oxide, which the added thickness mostly repeats.", "note": "This is one small glass. Its step scatters from glass to glass by 0.6 to 1.2 V, depending on the layer, so only the mean of many is a prediction. A state's shares are as the DFT code divides it among the atoms, and another division would give other shares.", "zero_of_the_shifts": "The blank only adds HfO₂ to HfO₂, which should shift nothing, yet its vacuum step lies 0.26 ± 0.05 V from that of the stack with no layer, for an unknown cause. So the zero of these shifts is unsure by about that much, and those from the blank were mostly more negative than the measured ones. This layer's mean shift is negative from the blank and positive from the stack with no layer, so the calculation doesn't show which way it moves a threshold.", "threshold_shift_of_all_cells_V": {"mean": -0.148, "standard_error": 0.063, "cells": 125, "mean_from_the_stack_with_no_layer": 0.108}, "r2SCAN": {"vacuum_step_hafnia_less_silica_eV": -2.611, "slab_gap_eV": 3.828, "highest_filled_state_shares": {"O": 0.96, "Si": 0.03, "Hf": 0.01, "Ta": 0.0, "In": 0.0}, "lowest_empty_state_shares": {"O": 0.38, "Si": 0.0, "Hf": 0.22, "Ta": 0.35, "In": 0.04}, "threshold_shift_V": 0.666, "largest_force_left_eV_per_angstrom": 0.154, "dopants": {"In": {"effective_coordination_number": 4.54, "oxygen_bond_angstrom": 2.081, "share_of_its_oxygens_on_Si": 0.22, "share_of_its_oxygens_on_Hf": 0.56}, "Ta": {"effective_coordination_number": 4.9, "oxygen_bond_angstrom": 1.936, "share_of_its_oxygens_on_Si": 0.21, "share_of_its_oxygens_on_Hf": 0.66}}, "Si_O_Si_bridges": 41, "oxygens_on_one_Si": 14, "O_O_bonds": 0}, "structure_from_the_learned_potentials": {"cell_angstrom": [10.5, 10.5, 30.0], "elements": "O O O O O Si Si O Si Si Si Si O O O O O O Si O O O Si O Si Si O Si Si O O O O O O Si O O O O Si O O O O Si Si Si O O O Si Si Si O O O O O O O Si O O O Si O O Si Si O O Hf Hf O Hf Hf O Hf O O O O O Hf O O O O Hf O O Hf Hf Hf Hf Hf O Hf O O Hf Hf O O O O O O O O Hf O O Hf O Hf O O O O O Hf O O Hf O O O O O Hf O O O O Hf O Hf O O O Hf O O Ta O In O O O O Ta Ta Ta O O O O O O In O O O O O Ta Ta O", "tags": "11100010101011010011110001001100010111001110101101010011110111000111000021212112221112111112212111112221211122222222222121111112212221112112122211111111111111111111111111", "positions_angstrom": [[7.282, 0.744, 9.872], [0.96, 8.008, 9.505], [0.057, 4.847, 15.307], [3.056, 2.138, 5.496], [9.836, 2.84, 7.789], [6.588, 8.017, 8.746], [8.724, 6.455, 12.057], [6.633, 6.939, 7.542], [2.566, 8.286, 9.515], [5.746, 5.693, 7.054], [9.378, 2.688, 12.207], [9.728, 3.36, 6.235], [9.231, 9.711, 10.652], [5.023, 7.374, 15.813], [7.892, 8.933, 8.591], [2.102, 1.825, 12.195], [4.562, 0.267, 6.664], [6.863, 2.815, 7.729], [5.906, 6.557, 11.567], [2.636, 3.809, 10.784], [8.004, 2.826, 11.359], [6.229, 7.34, 10.176], [1.737, 2.535, 6.33], [1.404, 1.349, 7.406], [3.181, 6.99, 6.909], [0.577, 6.518, 10.046], [0.522, 5.616, 8.738], [4.098, 9.515, 7.53], [9.635, 10.127, 12.153], [5.799, 7.604, 12.839], [2.936, 9.624, 8.682], [5.341, 8.984, 8.419], [10.031, 4.957, 6.36], [0.529, 9.352, 12.401], [1.696, 6.51, 6.508], [1.419, 2.735, 11.039], [2.884, 8.631, 11.1], [7.88, 7.746, 15.124], [3.284, 7.019, 8.544], [5.412, 4.876, 8.415], [2.273, 1.155, 13.652], [0.839, 1.864, 9.783], [7.278, 5.671, 11.862], [1.871, 3.975, 7.098], [9.215, 3.013, 13.759], [6.883, 3.196, 6.134], [2.928, 5.165, 11.67], [1.013, 7.493, 17.096], [3.531, 8.483, 6.407], [3.482, 1.814, 14.575], [0.426, 2.668, 5.374], [2.097, 8.938, 12.521], [5.512, 3.273, 8.529], [0.095, 1.511, 8.362], [9.652, 6.352, 10.752], [8.287, 7.979, 12.261], [1.828, 6.183, 11.022], [2.539, 5.013, 13.249], [6.562, 4.777, 6.005], [5.983, 1.275, 12.158], [8.47, 10.118, 13.32], [8.444, 10.229, 9.369], [9.449, 0.382, 8.264], [4.343, 6.039, 6.329], [8.344, 2.953, 5.527], [6.74, 1.903, 10.897], [5.676, 2.808, 10.055], [4.498, 5.693, 11.526], [0.892, 5.282, 7.2], [4.426, 1.811, 6.287], [4.299, 2.592, 7.71], [5.72, 2.302, 5.439], [7.397, 1.733, 24.196], [5.518, 5.498, 15.544], [2.144, 0.59, 24.615], [0.32, 2.888, 20.409], [3.896, 1.74, 24.195], [0.04, 3.915, 18.802], [0.594, 7.756, 20.541], [2.141, 5.843, 24.623], [0.393, 2.993, 22.617], [9.144, 8.283, 24.565], [9.068, 6.983, 20.404], [2.088, 7.688, 13.528], [2.33, 10.406, 18.644], [5.648, 0.589, 24.619], [5.798, 1.832, 20.811], [3.28, 0.903, 17.219], [0.652, 1.021, 19.337], [5.407, 8.543, 17.299], [5.464, 9.232, 21.013], [0.391, 5.518, 22.809], [3.891, 6.993, 24.193], [9.351, 5.455, 18.983], [9.144, 9.651, 23.086], [10.416, 2.822, 15.324], [7.234, 7.958, 20.51], [8.921, 1.733, 20.47], [7.344, 3.141, 20.483], [2.154, 6.709, 20.999], [9.141, 5.841, 24.626], [0.393, 1.736, 24.196], [5.645, 9.654, 23.09], [4.002, 3.382, 18.422], [5.643, 5.845, 24.622], [1.675, 3.073, 16.53], [5.902, 5.103, 17.373], [2.108, 9.214, 20.547], [7.396, 0.268, 22.798], [5.643, 3.031, 24.57], [9.145, 3.028, 24.578], [2.143, 9.657, 23.087], [2.14, 8.284, 24.559], [0.393, 8.244, 22.606], [7.394, 6.99, 24.195], [0.393, 0.271, 22.8], [9.143, 4.4, 23.104], [7.403, 2.991, 22.617], [5.64, 8.286, 24.565], [3.519, 0.976, 19.922], [3.894, 8.245, 22.607], [5.436, 4.254, 20.732], [1.54, 6.16, 14.571], [5.657, 6.745, 20.818], [8.726, 5.773, 17.161], [3.786, 7.807, 20.509], [2.125, 3.646, 20.885], [7.398, 8.24, 22.609], [3.893, 5.517, 22.81], [10.474, 7.39, 15.815], [3.897, 0.271, 22.803], [5.644, 4.405, 23.1], [2.146, 3.031, 24.57], [0.938, 1.31, 14.529], [9.824, 9.446, 20.737], [6.478, 7.439, 18.572], [0.392, 6.992, 24.192], [8.841, 0.168, 17.634], [3.918, 2.831, 20.408], [9.142, 0.584, 24.616], [0.409, 6.9, 18.552], [7.396, 5.517, 22.809], [2.141, 4.404, 23.099], [3.896, 2.993, 22.613], [0.117, 3.573, 11.592], [8.923, 6.065, 15.317], [6.173, 10.373, 17.517], [5.55, 0.232, 19.575], [7.057, 2.295, 18.593], [6.037, 2.093, 15.84], [7.442, 4.91, 19.443], [7.554, 9.825, 19.785], [9.269, 0.207, 19.445], [7.372, 1.469, 17.007], [5.522, 5.542, 19.146], [6.028, 9.874, 14.643], [8.862, 2.434, 16.429], [3.898, 6.403, 18.991], [9.951, 1.195, 12.038], [2.845, 10.164, 13.308], [1.366, 9.003, 17.589], [5.389, 1.218, 14.048], [2.227, 6.646, 16.4], [7.341, 5.144, 14.852], [4.043, 9.046, 18.697], [9.598, 6.096, 13.394], [9.241, 4.166, 21.003], [3.43, 2.746, 16.629], [7.179, 8.71, 13.709], [4.069, 4.208, 15.546]]}, "structure_after_r2SCAN": {"cell_angstrom": [10.5, 10.5, 30.0], "elements": "O O O O O Si Si O Si Si Si Si O O O O O O Si O O O Si O Si Si O Si Si O O O O O O Si O O O O Si O O O O Si Si Si O O O Si Si Si O O O O O O O Si O O O Si O O Si Si O O Hf Hf O Hf Hf O Hf O O O O O Hf O O O O Hf O O Hf Hf Hf Hf Hf O Hf O O Hf Hf O O O O O O O O Hf O O Hf O Hf O O O O O Hf O O Hf O O O O O Hf O O O O Hf O Hf O O O Hf O O Ta O In O O O O Ta Ta Ta O O O O O O In O O O O O Ta Ta O", "tags": "11100010101011010011110001001100010111001110101101010011110111000111000021212112221112111112212111112221211122222222222121111112212221112112122211111111111111111111111111", "positions_angstrom": [[7.29, 0.758, 9.82], [0.982, 7.989, 9.549], [0.124, 4.518, 15.247], [3.056, 2.138, 5.496], [9.836, 2.84, 7.789], [6.588, 8.017, 8.746], [8.776, 6.246, 12.001], [6.633, 6.939, 7.542], [2.587, 8.267, 9.489], [5.746, 5.693, 7.054], [9.358, 2.577, 12.235], [9.728, 3.36, 6.235], [9.121, 9.618, 10.668], [4.919, 6.852, 15.496], [7.892, 8.933, 8.591], [2.06, 1.661, 12.17], [4.562, 0.267, 6.664], [6.863, 2.815, 7.729], [5.957, 6.42, 11.474], [2.643, 3.673, 10.775], [7.982, 2.767, 11.407], [6.255, 7.313, 10.16], [1.737, 2.535, 6.33], [1.404, 1.349, 7.406], [3.181, 6.99, 6.909], [0.635, 6.481, 10.044], [0.522, 5.616, 8.738], [4.098, 9.515, 7.53], [9.599, 10.002, 12.152], [5.864, 7.411, 12.781], [2.936, 9.624, 8.682], [5.341, 8.984, 8.419], [10.031, 4.957, 6.36], [0.53, 9.267, 12.294], [1.696, 6.51, 6.508], [1.404, 2.636, 11.048], [2.939, 8.521, 11.08], [7.79, 7.353, 15.126], [3.284, 7.019, 8.544], [5.412, 4.876, 8.415], [2.156, 0.917, 13.588], [0.81, 1.796, 9.798], [7.326, 5.519, 11.71], [1.871, 3.975, 7.098], [9.221, 2.865, 13.796], [6.883, 3.196, 6.134], [2.993, 5.045, 11.599], [0.803, 6.947, 17.06], [3.531, 8.483, 6.407], [3.387, 1.501, 14.514], [0.426, 2.668, 5.374], [2.059, 8.765, 12.447], [5.512, 3.273, 8.529], [0.095, 1.511, 8.362], [9.716, 6.261, 10.725], [8.396, 7.763, 12.311], [1.885, 6.074, 10.993], [2.668, 4.894, 13.194], [6.562, 4.777, 6.005], [5.961, 1.159, 12.084], [8.509, 9.896, 13.384], [8.442, 10.223, 9.357], [9.449, 0.382, 8.264], [4.343, 6.039, 6.329], [8.344, 2.953, 5.527], [6.729, 1.868, 10.87], [5.676, 2.809, 10.06], [4.559, 5.549, 11.423], [0.892, 5.282, 7.2], [4.426, 1.811, 6.287], [4.299, 2.592, 7.71], [5.72, 2.302, 5.439], [7.41, 0.95, 23.908], [5.418, 5.007, 15.218], [2.157, -0.193, 24.328], [0.306, 2.151, 20.111], [3.909, 0.957, 23.908], [-0.087, 3.097, 18.471], [0.591, 7.153, 20.16], [2.154, 5.06, 24.336], [0.406, 2.21, 22.329], [9.157, 7.5, 24.277], [9.062, 6.281, 20.101], [1.95, 7.512, 13.433], [2.361, 9.772, 18.514], [5.662, -0.193, 24.331], [5.822, 1.083, 20.62], [3.15, 0.386, 17.079], [0.679, 0.347, 19.134], [5.348, 7.883, 17.072], [5.482, 8.473, 20.713], [0.404, 4.736, 22.521], [3.904, 6.21, 23.905], [9.291, 4.692, 18.754], [9.157, 8.868, 22.799], [10.355, 2.515, 15.389], [7.202, 7.172, 20.18], [8.899, 0.977, 20.097], [7.337, 2.412, 20.215], [2.127, 6.041, 20.606], [9.154, 5.058, 24.338], [0.406, 0.953, 23.908], [5.658, 8.872, 22.803], [4.222, 2.941, 18.297], [5.656, 5.063, 24.335], [1.706, 2.62, 16.489], [5.94, 4.584, 17.006], [2.17, 8.588, 20.455], [7.409, -0.515, 22.51], [5.656, 2.249, 24.283], [9.158, 2.245, 24.291], [2.156, 8.874, 22.799], [2.154, 7.502, 24.271], [0.406, 7.462, 22.318], [7.407, 6.208, 23.908], [0.406, -0.511, 22.513], [9.156, 3.618, 22.816], [7.416, 2.208, 22.329], [5.653, 7.503, 24.277], [3.576, 0.292, 19.698], [3.908, 7.462, 22.319], [5.468, 3.497, 20.569], [1.445, 5.921, 14.406], [5.605, 5.962, 20.459], [8.65, 5.034, 16.926], [3.787, 7.071, 20.214], [2.122, 2.906, 20.586], [7.412, 7.457, 22.321], [3.906, 4.735, 22.522], [10.244, 7.023, 15.828], [3.91, -0.511, 22.515], [5.657, 3.623, 22.813], [2.159, 2.248, 24.283], [0.823, 1.041, 14.461], [9.792, 8.764, 20.548], [6.475, 6.835, 18.271], [0.405, 6.21, 23.905], [8.748, -0.413, 17.343], [3.962, 2.125, 20.232], [9.156, -0.198, 24.329], [0.4, 5.972, 18.318], [7.409, 4.734, 22.522], [2.154, 3.621, 22.812], [3.909, 2.21, 22.326], [0.116, 3.458, 11.641], [8.841, 5.63, 15.183], [6.054, 9.736, 17.29], [5.642, -0.477, 19.355], [6.919, 1.606, 18.352], [5.773, 1.639, 15.771], [7.356, 4.192, 19.164], [7.601, 9.07, 19.489], [9.309, -0.559, 19.114], [7.229, 0.854, 16.735], [5.402, 4.69, 18.791], [6.059, 9.609, 14.586], [8.669, 1.91, 16.22], [3.913, 5.756, 18.606], [9.876, 1.076, 12.037], [2.821, 9.96, 13.266], [0.868, 8.318, 18.028], [5.238, 0.828, 13.879], [2.12, 6.503, 16.23], [7.269, 4.824, 14.526], [3.909, 8.349, 18.41], [9.667, 5.791, 13.319], [9.226, 3.427, 20.707], [3.45, 2.249, 16.478], [7.242, 8.425, 13.714], [3.932, 3.785, 15.46]]}, "run_times": ["melt and quench of 2 cells with the learned potential PET-MAD, 64 runs (170 atoms): 2,376 to 5,275 s each on 4 vCPUs (AMD EPYC, Intel Xeon).", "r²SCAN relaxation, 128 runs (170 atoms): 103 to 959 s each on 16 vCPUs (AMD EPYC, Intel Xeon).", "HSE06 single point, 4 runs (170 atoms): 453 to 756 s each on 16 vCPUs (AMD EPYC, Intel Xeon)."]}